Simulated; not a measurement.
{"fragment": "SiH3Cl", "formula": "SiH3Cl", "covered_by": "Ni*, 9 in the cell, or 7.8 a nm²", "face": "NiSi(111)", "about": "Part of a network of reactions for the thermal atomic layer deposition of NiSi on itself. The slab was cut from the crystal at rev-vdW-DF2's lattice (a = 5.156, b = 3.364, c = 5.600 Å), and is 8.2 Å thick, with its lowest 57% of atoms held and Ni and Si outermost. In rev-vdW-DF2 it had the lowest surface energy, by only 1 to 3%, of 39 endings of 9 low-index faces that aren't polar, each in its smallest cell, at chemical potentials midway between those of the film's equilibria with its two neighbouring solids. In rev-vdW-DF2's tests of this slab with Cl, CO and an adatom, a finer k-mesh than the energies' moved an energy of adsorption by up to 0.01 eV (0.8%), a wider cell (where the site was the same) by 0.009 eV (0.7%), and more held layers by 0.03 eV (2.3%), where the percentages are of those energies' mean size.", "method": "Plane-wave PAW DFT in our DFT code. rev-vdW-DF2 made the structures and vibrations, from starts that learned potentials proposed, and r²SCAN+rVV10, optB88-vdW and RPBE are single points on those structures. optB88-vdW is close kin to rev-vdW-DF2, so their agreement shows little. RPBE has no dispersion, so it binds large fragments too weakly, to the slab and to each other. A star marks what is adsorbed. Energies are electronic, with no zero-point energy unless they say so. PET-MAD ran with D3 dispersion. The slab is Ni42Si48, with its lowest 51 atoms held, in a cell of 1.16 nm² by 25 Å, with a dipole correction. Its k-mesh is 2×2 shifted for structures and 3×3 shifted for energies, which are extrapolated from a Gaussian smearing of 0.2 eV. Each energy had a search for lower electronic states. rev-vdW-DF2's also tested for a magnet, and the other methods have spin only where it found one. But r²SCAN+rVV10, which favours magnets, was tried with spin on this layer in any case. In a bond or a structure the slab's atoms are marked (s) and the layer's (l), and z is from the slab's highest atom under the layer alone. Atoms count as bonded within 1.22 times the sum of their covalent radii plus 0.1 Å, and hollows of different stacking aren't told apart. Wavenumbers are with the slab held still, so by the reduced mass the stretch of a bond to one of its atoms is too low, by up to about half where that atom is much the lighter. The layer is held still too, so the stretch of a heavy atom's bond to one of its light atoms can be several times too low. The layer serves as the surface. Its atoms stay near their places in the lowest arrangement found in which all touch the slab, and none of the slab's moves by over about 1.8 Å. Each energy is taken against that layer alone. Whatever the equation names is added to the whole layer. Whether such a layer would form, or last at a process's temperature, isn't tested here.", "the_layer_alone_in_rev-vdW-DF2": {"copies_by_their_bonds": {"Ni to 1 Ni and 3 Si": 6, "Ni to 2 Ni and 3 Si": 3}, "contacts_of_bonding_length_between_copies": {"Ni–Ni": 9}}, "known_errors": ["Against 9 binding energies of H, O and small molecules on Ru, Rh and Ir, derived from measurements, the mean absolute error was 0.33 eV (29% of the mean size) in rev-vdW-DF2, 0.49 (43%) in r²SCAN+rVV10, 0.33 (29%) in optB88-vdW and 0.29 (25%) in RPBE. In rev-vdW-DF2, all of them were too strong. RPBE's error is mostly that of NH₃ and two alkanes, which it binds too weakly or not at all. In rev-vdW-DF2, 7 differences between them of over 0.2 eV (0.61 on average) were 25% off, and 100% had the right sign. So rev-vdW-DF2 missed our pass mark (0.2 eV and 25%, with differences under 50% off and 85% right in sign). Trends between faces are barely tested. No measured case had a halogen, a precursor or a large ligand, or was on Mo or a compound.", "That check is of clean faces. Among spectators only two values were checked, water's binding among O on Ru and CO's barrier to burning among O on Rh (with 0.44 of a layer, against the measured 0.5), and the mean absolute error was 0.18 eV (20% of the mean size) in rev-vdW-DF2, 0.33 (37%) in r²SCAN+rVV10, 0.18 (21%) in optB88-vdW and 0.27 (30%) in RPBE. These are too few for a pass.", "A lower arrangement may exist. A fragment that is no step's reactant has seldom had such a start.", "Of 161 random states and tops on covered faces, a search twice as long from another seed found one lower by over 0.1 eV for 29 (18%), by 1.12 eV at most, and only a higher one for 25. It found one for 1 of the 2 that had none.", "In 14 random cases with no spin in the narrower cells, VASP's r²SCAN+rVV10 gave the saddles' heights over their two ends within 0.008 eV of this program's on average (1.0% of their mean size), and 0.04 eV at worst."], "search": "The learned potential PET-MAD relaxed 40 starts, and then 16 changes to the lowest. The starts brought the free molecule down onto the layer, and as that could bond its centre to the surface, 24 more were docked. Another learned potential relaxed the lowest again, with more starts. DFT relaxed 3 of the proposed structures. The given state is from one that was taken from the path of a step.", "reaction": "SiH3Cl(g) → SiH3Cl*", "its_energy_eV": {"covered": {"rev-vdW-DF2": -1.5, "r²SCAN+rVV10": -1.91, "optB88-vdW": -1.33, "RPBE": -0.54, "range": "1.37 eV, 104% of their mean size (0.58 eV without RPBE)", "signs": "agree"}, "clean": {"rev-vdW-DF2": -0.35, "r²SCAN+rVV10": -0.37, "optB88-vdW": -0.41, "RPBE": 0.18}}, "rise_from_the_clean_face_eV": {"rev-vdW-DF2": -1.15, "r²SCAN+rVV10": -1.54, "optB88-vdW": -0.92, "RPBE": -0.72, "range": "0.82 eV, 76% of their mean size (0.62 eV without RPBE)", "signs": "agree"}, "in_rev-vdW-DF2": {"bonded": "Si to 2 Ni; H to 2 Ni; H to 1 Ni; Cl to 1 Ni", "bonded_on_the_clean_face": "no bond to the slab", "bonds_to_the_slab_Å": {"Si1–Ni(l)": [2.18], "Si1–Ni(s)": [2.41], "H2–Ni(l)": [1.65], "H2–Ni(s)": [1.78], "H3–Ni(l)": [1.57], "Cl5–Ni(l)": [2.45]}, "own_bonds_Å": {"Si1–H2": 1.77, "Si1–H3": 1.78, "Si1–H4": 1.49, "Si1–Cl5": 2.19}, "bader_charge_e": -0.15, "bader_charges_e": {"Si1": 1.87, "H2": -0.35, "H3": -0.36, "H4": -0.61, "Cl5": -0.7}, "work_function_eV": {"the_layer_alone": 4.85, "with_it": 4.82}, "wavenumbers_cm-1": "70 108 151 224 289 380 413 502 669 701 724 812 1272 1619 2147", "structure_Å": "Si1 0.00 0.00 2.12; H2 1.27 -0.77 1.16; H3 -1.61 0.65 2.52; H4 0.15 -0.95 3.25; Cl5 1.39 1.58 2.72; Ni(s) 0.18 -0.51 -0.23; Ni(l) -1.80 0.45 0.97; Ni(l) 2.69 -0.55 0.36; Ni(l) 2.89 2.05 0.84"}, "notes": ["SiH3Cl* is bound differently on the clean face (no bond to the slab), so the two faces' values are of unlike states."], "doubts": ["Some of these results are doubtful; see the notes after them."], "notes_on_the_results": {"doubts": ["In rev-vdW-DF2 1 of 3 starts of SiH3Cl* didn't stay as they were. The lowest of those became SiH2Cl* + H*, 0.63 eV below the given state, which may be short-lived.", "On PET-MAD 39 of 40 starts of SiH3Cl* broke up, so it may split as it lands. Its state is only the lowest that stayed whole."]}, "run_times": ["a search for a fragment's layers with the learned potential PET-MAD (117 atoms): 2,787 s on 16 vCPUs (AMD EPYC).", "anneals by molecular dynamics, and relaxations with a learned potential, and not DFT (99 atoms): 106 s on one shared H100.", "relaxations with a learned potential, and not DFT, 2 runs (99 to 104 atoms): 1 to 18 s each on one shared H100.", "rev-vdW-DF2 relaxation of a slab in our DFT code, 8 runs (99 to 104 atoms): 80 to 615 s each on 16 vCPUs (AMD EPYC, Intel Xeon).", "rev-vdW-DF2 single point on a slab in our DFT code, with a search for lower electronic states, 4 runs (99 to 104 atoms): 52 to 682 s each on 16 vCPUs (AMD EPYC, Intel Xeon).", "a search for a fragment's poses with the learned potential PET-MAD (104 atoms): 375 s on 16 vCPUs (AMD EPYC).", "r²SCAN+rVV10 single point on a slab in our DFT code, with a search for lower electronic states, 3 runs (99 to 104 atoms): 136 to 349 s each on 16 vCPUs (AMD EPYC, Intel Xeon).", "optB88-vdW single point on a slab in our DFT code, with a search for lower electronic states, 2 runs (99 to 104 atoms): 61 to 81 s each on 16 vCPUs (AMD EPYC, Intel Xeon).", "RPBE single point on a slab in our DFT code, with a search for lower electronic states, 2 runs (99 to 104 atoms): 71 to 169 s each on 16 vCPUs (AMD EPYC, Intel Xeon).", "rev-vdW-DF2 force constants of an adsorbate by finite differences in our DFT code (104 atoms): 687 s on 16 vCPUs (Intel Xeon).", "r²SCAN+rVV10 single point on a slab in our DFT code, with a search for lower electronic states (104 atoms): 227 s on 32 vCPUs (AMD EPYC)."]}